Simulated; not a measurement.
{"formula": "KYSiS4", "space_group": "P2_1", "property": "Seebeck coefficient against doping and temperature", "of": {"carriers": "holes"}, "method": {"name": "Boltzmann equation at a constant relaxation time, on HSE06's bands with spin–orbit coupling, as our own script fitted them to its levels and r²SCAN's", "program": "The DFT code and BoltzTraP2 26.3.1", "known_error": "In our only tests with gaps over 1 eV in r²SCAN, on three oxides and TiCoSb, whose gaps reach 2.2 eV, it fell short of all 14 measured coefficients, typically by a third."}, "notes": ["BoltzTraP2 interpolated the bands from 247 k-points that symmetry leaves distinct, and misses further points near the edges by about 1 meV.", "Each mass is that of one parabolic band with as many holes and the same conductivity or Seebeck coefficient.", "The values without an axis are for grains of all orientations side by side. In so low a symmetry the axes are the conductivity's principal ones, which are found anew at each doping and temperature.", "While one sign of carrier conducts, the coefficient depends on how the relaxation time changes with energy, and not on its length. The second set of values has scattering in proportion to the density of states, which in doped crystals missed measurements by more, nearly always falling short, and sometimes had the wrong sign.", "The highest power factor is sought among the dopings of 10¹⁷ to 10²¹ per cm³ that give the coefficient the carriers' own sign, and leave the Fermi level within 0.5 eV of the gap.", "Doping only moves the Fermi level in the static crystal's bands, which is crude at 10²¹ per cm³. Phonon drag and polarons are left out, and whether the crystal can be so doped or so heated isn't calculated.", "The remaining notes are on the crystal's structure and ground state.", "The gap in r²SCAN is typically 20 to 30% too narrow, by our tests."], "values": {"net_doping_per_cm3": [1e+18, 1e+19, 1e+20, 1e+21], "seebeck_coefficient_microvolt_per_K": {"300 K": [662, 464, 268, 85], "600 K": [732, 534, 336, 145], "900 K": [775, 576, 378, 184]}, "seebeck_coefficient_with_scattering_by_density_of_states_microvolt_per_K": {"300 K": [610, 413, 222, 54], "600 K": [690, 492, 294, 105], "900 K": [735, 537, 339, 146]}, "seebeck_coefficient_by_axis_microvolt_per_K": {"best conducting": {"300 K": [673, 474, 277, 88], "600 K": [738, 539, 341, 148], "900 K": [777, 579, 381, 186]}, "second": {"300 K": [627, 429, 234, 71], "600 K": [704, 506, 309, 122], "900 K": [753, 555, 357, 168]}, "third": {"300 K": [655, 457, 261, 89], "600 K": [739, 541, 344, 157], "900 K": [791, 593, 395, 202]}}, "conductivity_over_relaxation_time_1e18_per_ohm_m_s": {"300 K": [0.016, 0.16, 1.6, 13], "600 K": [0.012, 0.12, 1.2, 9.9], "900 K": [0.009, 0.09, 0.89, 7.9]}, "conductivity_over_relaxation_time_by_axis_1e18_per_ohm_m_s": {"best conducting": {"300 K": [0.035, 0.35, 3.5, 30], "600 K": [0.028, 0.28, 2.7, 24], "900 K": [0.021, 0.21, 2.1, 19]}, "second": {"300 K": [0.0094, 0.093, 0.87, 5.5], "600 K": [0.0055, 0.054, 0.53, 4.0], "900 K": [0.0037, 0.037, 0.36, 3.0]}, "third": {"300 K": [0.0031, 0.031, 0.3, 2.2], "600 K": [0.0023, 0.023, 0.22, 1.9], "900 K": [0.0018, 0.018, 0.18, 1.6]}}, "fermi_level_below_the_valence_band_top_eV": {"300 K": [-0.14, -0.08, -0.01, 0.08], "600 K": [-0.33, -0.21, -0.09, 0.05], "900 K": [-0.55, -0.37, -0.19, 0.01]}, "conductivity_mass_in_electron_masses": {"300 K": [1.8, 1.8, 1.8, 2.2], "600 K": [2.4, 2.4, 2.4, 2.9], "900 K": [3.1, 3.1, 3.2, 3.6]}, "seebeck_mass_in_electron_masses": {"300 K": [3.7, 3.7, 3.6, 3.0], "600 K": [3.2, 3.2, 3.2, 2.9], "900 K": [2.9, 2.9, 2.9, 2.8]}, "highest_power_factor_over_relaxation_time_1e10_W_per_m_K2_s": {"300 K": 14, "600 K": 22, "900 K": 27}, "doping_at_that_power_factor_per_cm3": {"300 K": 3e+20, "600 K": 6e+20, "900 K": 1e+21}, "seebeck_coefficient_at_that_power_factor_microvolt_per_K": {"300 K": 172, "600 K": 182, "900 K": 188}, "gap_of_these_bands_eV": 3.86}, "structure": {"cell": {"a": 6.408, "b": 6.622, "c": 8.594, "beta": 107.49}, "sites": [["K", "2a", 0.232, 0, 0.4353], ["Y", "2a", 0.2702, 0.0217, 0.9499], ["Si", "2a", 0.2785, 0.4846, 0.1751], ["S", "2a", 0.0791, 0.4311, 0.9324], ["S", "2a", 0.0816, 0.4856, 0.3308], ["S", "2a", 0.4759, 0.7489, 0.2018], ["S", "2a", 0.4814, 0.7526, 0.7783]], "relaxed_in": "r²SCAN", "starting_structure": "a calculated one from the Materials Project"}, "ground_state": {"method": "r²SCAN", "program": "dft", "energy_above_hull_meV_per_atom": 0, "magnetic_order": "none"}, "notes_on_the_results": {"notes": ["The bands are r²SCAN's, corrected by a fit to HSE06's own levels at 42 k-points. Near the edges the fit misses a point that is left out of it by about 2 meV, on average.", "The bands have a gap of 3.86 eV, against a gap of 3.23 eV in r²SCAN with spin–orbit coupling.", "Within 0.3 eV of their top, the valence bands have maxima at the zone-boundary point k = (0.5, 0, −0.5) (one valley), at Γ (one valley, 0.02 eV lower), at a point near k = (0.2, 0, 0.15) (2 valleys, in one spin–orbit branch, 0.10 eV lower), at a point near k = (0.4, 0, −0.25) (2 valleys, in one spin–orbit branch, 0.26 eV lower) and further off at other points. Here k is in the reciprocal axes of the conventional cell. Valleys with a barrier of under 15 meV between them count as one. Where the coupling parts the spins, a valley that is named for a point may lie beside it."]}, "run_times": {"this_property": ["r²SCAN+SOC single point with band energies, 6 runs (14 atoms, 30 k-points): from 16 s (bands at 9 k-points) to 52 s (bands at 72 k-points) on 16 vCPUs, summing to 3.2 min.", "Gaussian-process model of a hybrid's correction to the bands, 3 runs: 2 to 3 s each on 4 vCPUs (AMD EPYC), summing to 7 s.", "HSE06+SOC single point with band energies, 2 runs (14 atoms, 12 k-points, light settings): 2.5 min (bands at 16 k-points) and 6.5 min (bands at 20 k-points) on 16 vCPUs.", "BoltzTraP2, band interpolation and Boltzmann transport (14 atoms, 28 bands, 247 irreducible k-points): 8 s on 4 vCPUs (AMD EPYC).", "BoltzTraP2, band interpolation and search for valleys (14 atoms, 28 bands, 247 irreducible k-points): 3 s on 4 vCPUs (AMD EPYC).", "Together these used 3.2 vCPU-hours."]}}